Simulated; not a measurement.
{"material": "amorphous SiO₂/largely crystalline HfO₂ with an oxide layer of 50% Sn and 50% Sr", "family": "dipole layers between amorphous silica and largely crystalline hafnia", "design": {"dopant": "Sr", "codopant": "Sn", "share": 50}, "added_cations_1e14_per_cm2": {"Sn": 3.63, "Sr": 3.63}, "method": "Learned potentials made this structure. NEP89 quenched the two films, and PET-MAD relaxed them, and then, with every mass set to 25 u, melted the middle of the stack at 5000 K, held it at 3200 K for 4.5 ps, cooled it to 1400 K in 9 ps and then to 100 K, and relaxed it. r²SCAN at 500 eV (PAW, Γ point, dipole correction) then relaxed it for up to 12 steps, towards 0.12 eV/Å. Atoms tagged 0 stayed where the potentials put them, and those tagged 2 moved as one body. The undoped stacks' and crystalline oxides' values were calculated beforehand in the DFT code, with the same PAW files. A threshold shift is the vacuum step of a blank, which is the same stack with a layer of HfO₂, less this stack's.", "check_against_measurements": "This method missed its check: for six elements, differences between mean shifts were 0.32 V off, where 0.25 was allowed and predicting no change gives 0.44. That supports a large change's direction, and not its size. The other quantities are unchecked. No measured shift was compared for Sn. Measured with Sr alone, in other stacks: the most negative of five caps of unknown dose (Kirsch et al., Applied Physics Letters, 2008), whose shifts were 0.25 to 0.6 V in size (Sivasubramani et al., VLSI Symposium 2007).", "limits": "There is no silicon channel, gate metal or fixed charge, and the layer was put at the interface by hand. The potentials have no explicit long-range electrostatics. PET-MAD's energies favour large dipoles more than r²SCAN's do, so it probably exaggerates differences between layers. The slab's free faces can set its gap. The melt's height is fixed by an assumed volume for each oxide, which the added thickness mostly repeats.", "note": "This is one small glass. Its step scatters from glass to glass by 0.6 to 1.2 V, depending on the layer, so only the mean of many is a prediction. A state's shares are as the DFT code divides it among the atoms, and another division would give other shares.", "zero_of_the_shifts": "The blank only adds HfO₂ to HfO₂, which should shift nothing, yet its vacuum step lies 0.26 ± 0.05 V from that of the stack with no layer, for an unknown cause. So the zero of these shifts is unsure by about that much, and those from the blank were mostly more negative than the measured ones.", "threshold_shift_of_all_cells_V": {"mean": -0.624, "standard_error": 0.077, "cells": 123, "mean_from_the_stack_with_no_layer": -0.378}, "r2SCAN": {"vacuum_step_hafnia_less_silica_eV": -0.718, "slab_gap_eV": 3.015, "highest_filled_state_shares": {"O": 0.95, "Si": 0.0, "Hf": 0.05, "Sr": 0.0, "Sn": 0.0}, "lowest_empty_state_shares": {"O": 0.61, "Si": 0.03, "Hf": 0.03, "Sr": 0.02, "Sn": 0.31}, "threshold_shift_V": -0.743, "largest_force_left_eV_per_angstrom": 0.099, "dopants": {"Sn": {"effective_coordination_number": 4.87, "oxygen_bond_angstrom": 2.008, "share_of_its_oxygens_on_Si": 0.38, "share_of_its_oxygens_on_Hf": 0.5}, "Sr": {"effective_coordination_number": 5.18, "oxygen_bond_angstrom": 2.509, "share_of_its_oxygens_on_Si": 0.38, "share_of_its_oxygens_on_Hf": 0.52}}, "Si_O_Si_bridges": 43, "oxygens_on_one_Si": 10, "O_O_bonds": 0}, "structure_from_the_learned_potentials": {"cell_angstrom": [10.5, 10.5, 29.0], "elements": "O Si O O O O O O O O O O O Si Si Si O O Si Si O O O O Si Si O Si Si O Si O Si O O O O Si O Si Si O O O Si O O O O O Si O O O O O O O Si O Si O Si O O Si Si Si Si O O O Hf O O Hf Hf O O O O O O O O O O O O Hf O O O Hf O Hf O O O O O O Hf O Hf O O Hf Hf Hf O O Hf O O O Hf Hf O O O O Hf O Hf Hf O Hf O Hf O Hf O O Hf Hf O O O Hf O O O Hf O Sr Sn O Sr Sr O Sn O O Sr O Sn O O Sn O O O O", "tags": "01100111000100001100110111110001100100111000001010010110000111100011001111121122222111212221111211212221112211212222112211212122112221122211121211111111111111111111", "positions_angstrom": [[9.02, 7.674, 5.952], [8.235, 7.22, 12.001], [3.236, 7.876, 10.737], [6.569, 7.898, 8.562], [5.704, 0.952, 7.604], [2.662, 9.479, 12.992], [4.813, 1.288, 13.555], [2.821, 1.502, 9.763], [7.184, 9.766, 6.014], [5.627, 4.313, 5.386], [6.888, 3.154, 7.271], [10.045, 2.471, 11.817], [9.786, 10.264, 5.912], [10.114, 6.482, 6.29], [3.222, 9.884, 6.232], [6.782, 3.162, 5.643], [7.778, 5.685, 12.022], [1.944, 6.994, 12.831], [4.653, 4.762, 6.652], [9.652, 3.538, 5.927], [5.672, 8.603, 15.141], [0.786, 7.126, 10.443], [3.261, 10.345, 7.784], [5.905, 2.959, 9.654], [5.872, 7.623, 13.854], [2.002, 7.883, 9.647], [1.698, 9.484, 9.578], [0.612, 6.613, 11.978], [9.175, 4.836, 8.549], [6.327, 1.685, 5.152], [5.993, 0.391, 6.08], [7.293, 10.225, 10.018], [2.114, 10.056, 14.449], [0.166, 2.249, 5.785], [3.303, 5.57, 6.227], [1.2, 3.518, 9.958], [5.41, 5.811, 7.618], [2.508, 6.942, 6.644], [3.32, 9.75, 15.547], [5.213, 4.248, 10.573], [7.704, 8.883, 9.314], [2.224, 7.022, 8.237], [3.272, 8.268, 6.152], [9.987, 6.098, 7.882], [8.67, 9.215, 6.443], [1.891, 0.118, 5.611], [8.262, 7.858, 10.522], [4.352, 3.371, 7.488], [9.772, 7.331, 12.634], [10.084, 5.055, 5.48], [0.534, 0.724, 6.314], [9.353, 4.212, 10.024], [1.067, 7.062, 5.933], [1.955, 1.194, 14.373], [5.611, 5.761, 10.165], [8.748, 9.251, 8.064], [8.274, 3.358, 5.071], [9.363, 3.619, 7.51], [5.638, 2.512, 8.077], [3.677, 4.053, 10.157], [4.831, 9.638, 16.102], [3.042, 3.921, 15.05], [0.024, 3.768, 11.053], [4.597, 10.316, 5.512], [0.81, 0.624, 7.944], [6.348, 6.304, 8.818], [2.584, 2.936, 10.496], [3.115, 8.051, 12.354], [2.168, 0.381, 8.834], [7.698, 5.417, 8.813], [6.018, 6.081, 14.357], [2.462, 2.776, 12.081], [0.489, 7.511, 18.902], [0.404, 5.015, 12.032], [8.084, 1.32, 15.574], [2.058, 0.689, 23.497], [0.299, 2.478, 18.204], [9.162, 4.018, 18.046], [3.807, 7.088, 23.928], [3.807, 9.895, 23.869], [7.306, 9.897, 23.877], [7.309, 1.838, 23.927], [3.808, 4.646, 23.874], [3.817, 0.671, 20.003], [7.269, 3.604, 20.304], [7.729, 9.172, 17.039], [9.048, 4.692, 21.921], [7.587, 6.007, 16.594], [9.057, 7.414, 22.113], [9.057, 0.692, 23.499], [5.556, 9.94, 21.915], [1.928, 6.189, 18.206], [7.51, 6.052, 19.714], [2.146, 10.084, 19.771], [0.448, 8.894, 20.288], [2.058, 5.94, 23.501], [2.145, 3.727, 18.041], [9.378, 1.131, 18.142], [9.047, 9.941, 21.915], [0.348, 3.387, 16.249], [7.306, 4.648, 23.882], [5.557, 4.692, 21.92], [5.559, 0.69, 23.5], [1.629, 1.058, 18.553], [5.647, 4.889, 19.757], [2.061, 8.704, 18.243], [3.808, 1.836, 23.927], [0.308, 3.276, 22.401], [5.64, 5.311, 16.392], [2.172, 4.78, 19.823], [2.055, 4.688, 21.918], [6.022, 3.644, 15.109], [3.81, 8.526, 22.398], [2.058, 2.161, 22.109], [5.558, 7.413, 22.115], [2.055, 9.936, 21.914], [3.68, 7.375, 18.325], [8.966, 4.726, 19.9], [0.306, 9.896, 23.866], [0.309, 7.088, 23.927], [3.826, 8.63, 20.152], [0.329, 3.36, 20.108], [0.308, 8.525, 22.397], [6.294, 0.93, 18.782], [7.308, 3.281, 22.404], [7.684, 0.574, 17.416], [7.309, 7.09, 23.929], [3.808, 3.277, 22.401], [3.836, 6.023, 19.834], [5.418, 10.005, 19.832], [0.31, 1.837, 23.926], [9.056, 5.942, 23.504], [5.56, 2.164, 22.115], [0.241, 5.916, 20.067], [7.433, 7.602, 18.319], [5.559, 5.941, 23.505], [9.058, 2.165, 22.113], [0.307, 4.646, 23.872], [5.634, 6.626, 18.132], [1.979, 4.947, 16.394], [3.856, 3.583, 20.249], [2.058, 7.41, 22.111], [9.381, 7.384, 17.883], [7.307, 8.53, 22.401], [5.513, 4.032, 17.926], [4.041, 2.113, 18.168], [9.263, 4.851, 16.247], [4.805, 9.138, 17.671], [10.032, 2.086, 14.186], [9.445, 8.13, 15.294], [5.45, 4.002, 12.139], [7.023, 4.445, 13.38], [3.754, 6.144, 16.489], [7.489, 2.419, 13.039], [7.955, 1.795, 10.702], [7.304, 8.034, 13.133], [6.424, 1.72, 14.59], [4.598, 7.712, 12.891], [0.341, 6.046, 15.89], [3.32, 2.498, 13.773], [8.761, 4.35, 14.432], [7.029, 8.719, 19.951], [0.674, 9.539, 14.856], [5.586, 0.601, 16.158]]}, "structure_after_r2SCAN": {"cell_angstrom": [10.5, 10.5, 29.0], "elements": "O Si O O O O O O O O O O O Si Si Si O O Si Si O O O O Si Si O Si Si O Si O Si O O O O Si O Si Si O O O Si O O O O O Si O O O O O O O Si O Si O Si O O Si Si Si Si O O O Hf O O Hf Hf O O O O O O O O O O O O Hf O O O Hf O Hf O O O O O O Hf O Hf O O Hf Hf Hf O O Hf O O O Hf Hf O O O O Hf O Hf Hf O Hf O Hf O Hf O O Hf Hf O O O Hf O O O Hf O Sr Sn O Sr Sr O Sn O O Sr O Sn O O Sn O O O O", "tags": "01100111000100001100110111110001100100111000001010010110000111100011001111121122222111212221111211212221112211212222112211212122112221122211121211111111111111111111", "positions_angstrom": [[9.02, 7.674, 5.952], [8.343, 7.087, 11.899], [3.33, 7.797, 10.666], [6.569, 7.898, 8.562], [5.704, 0.952, 7.604], [2.981, 9.317, 12.94], [5.086, 1.034, 13.329], [2.86, 1.521, 9.703], [7.184, 9.766, 6.014], [5.627, 4.313, 5.386], [6.888, 3.154, 7.271], [10.215, 2.349, 11.634], [9.786, 10.264, 5.912], [10.114, 6.482, 6.29], [3.222, 9.884, 6.232], [6.782, 3.162, 5.643], [7.959, 5.531, 11.909], [2.04, 6.903, 12.777], [4.653, 4.762, 6.652], [9.652, 3.538, 5.927], [5.805, 8.33, 14.995], [0.849, 7.105, 10.425], [3.261, 10.345, 7.784], [5.954, 2.938, 9.64], [6.016, 7.35, 13.73], [2.054, 7.876, 9.641], [1.742, 9.483, 9.603], [0.706, 6.533, 11.933], [9.175, 4.836, 8.549], [6.327, 1.685, 5.152], [5.993, 0.391, 6.08], [7.286, 10.125, 10.073], [2.412, 9.946, 14.359], [0.166, 2.249, 5.785], [3.303, 5.57, 6.227], [1.3, 3.574, 9.867], [5.41, 5.811, 7.618], [2.508, 6.942, 6.644], [3.543, 9.599, 15.51], [5.3, 4.218, 10.581], [7.733, 8.829, 9.32], [2.224, 7.022, 8.237], [3.272, 8.268, 6.152], [9.987, 6.098, 7.882], [8.67, 9.215, 6.443], [1.891, 0.118, 5.611], [8.379, 7.756, 10.433], [4.352, 3.371, 7.488], [9.862, 7.234, 12.586], [10.084, 5.055, 5.48], [0.534, 0.724, 6.314], [9.407, 4.185, 9.993], [1.067, 7.062, 5.933], [2.34, 1.074, 14.217], [5.669, 5.747, 10.19], [8.748, 9.251, 8.064], [8.274, 3.358, 5.071], [9.363, 3.619, 7.51], [5.638, 2.512, 8.077], [3.762, 4.066, 10.155], [5.073, 9.392, 15.982], [3.529, 3.689, 14.912], [0.112, 3.722, 10.969], [4.597, 10.316, 5.512], [0.81, 0.624, 7.944], [6.348, 6.304, 8.818], [2.654, 2.955, 10.437], [3.282, 7.87, 12.291], [2.168, 0.381, 8.834], [7.698, 5.417, 8.813], [6.308, 5.836, 14.25], [2.555, 2.738, 12.021], [0.884, 7.086, 18.744], [0.499, 4.939, 11.974], [8.375, 0.854, 15.205], [2.472, 0.236, 23.3], [0.71, 2.084, 17.949], [9.596, 3.651, 17.82], [4.221, 6.635, 23.731], [4.221, 9.442, 23.672], [7.72, 9.444, 23.68], [7.723, 1.385, 23.73], [4.222, 4.192, 23.677], [4.224, 0.258, 19.813], [7.676, 3.172, 20.098], [8.064, 8.794, 16.834], [9.462, 4.239, 21.724], [7.98, 5.639, 16.418], [9.47, 6.96, 21.916], [9.471, 0.238, 23.302], [5.97, 9.487, 21.718], [2.327, 5.773, 18.052], [7.928, 5.615, 19.478], [2.549, 9.671, 19.588], [0.857, 8.474, 20.109], [2.472, 5.487, 23.304], [2.545, 3.316, 17.816], [9.758, 0.783, 17.72], [9.46, 9.488, 21.718], [0.747, 3.067, 15.996], [7.719, 4.194, 23.685], [5.97, 4.238, 21.723], [5.973, 0.237, 23.304], [1.996, 0.647, 18.38], [6.072, 4.482, 19.588], [2.44, 8.291, 18.064], [4.221, 1.383, 23.73], [0.722, 2.823, 22.204], [5.997, 4.986, 16.243], [2.591, 4.338, 19.631], [2.469, 4.234, 21.722], [6.398, 3.334, 14.97], [4.223, 8.072, 22.201], [2.472, 1.708, 21.912], [5.972, 6.96, 21.918], [2.469, 9.483, 21.717], [4.072, 6.992, 18.166], [9.379, 4.276, 19.702], [0.719, 9.442, 23.67], [0.722, 6.635, 23.73], [4.235, 8.215, 19.968], [0.716, 2.914, 19.877], [0.722, 8.072, 22.2], [6.722, 0.519, 18.575], [7.722, 2.828, 22.207], [8.021, 0.205, 17.118], [7.723, 6.636, 23.732], [4.222, 2.824, 22.204], [4.249, 5.596, 19.642], [5.828, 9.61, 19.637], [0.723, 1.383, 23.729], [9.47, 5.489, 23.307], [5.974, 1.71, 21.918], [0.63, 5.488, 19.89], [7.844, 7.216, 18.142], [5.973, 5.488, 23.308], [9.472, 1.712, 21.916], [0.72, 4.193, 23.675], [6.03, 6.311, 17.928], [2.359, 4.618, 16.228], [4.255, 3.148, 20.05], [2.472, 6.957, 21.914], [9.798, 7.062, 17.692], [7.721, 8.077, 22.204], [5.882, 3.677, 17.75], [4.441, 1.708, 17.97], [9.654, 4.516, 16.03], [5.117, 8.85, 17.527], [10.375, 1.738, 13.967], [9.882, 7.884, 15.22], [5.562, 3.902, 12.131], [7.305, 4.222, 13.257], [4.124, 5.842, 16.333], [7.676, 2.247, 12.786], [8.121, 1.704, 10.487], [7.357, 7.88, 12.954], [6.712, 1.425, 14.345], [4.704, 7.324, 12.808], [0.727, 5.729, 15.702], [3.688, 2.356, 13.535], [9.084, 4.039, 14.229], [7.424, 8.292, 19.775], [0.918, 9.516, 14.686], [5.884, 0.329, 15.978]]}, "run_times": ["melt and quench of 2 cells with the learned potential PET-MAD, 64 runs (164 atoms): 2,154 to 6,388 s each on 4 vCPUs (AMD EPYC, Intel Xeon).", "r²SCAN relaxation, 127 runs (164 atoms): 113 to 1,072 s each on 16 vCPUs (AMD EPYC, Intel Xeon).", "HSE06 single point, 3 runs (164 atoms): 432 to 1,224 s each on 16 vCPUs (AMD EPYC, Intel Xeon)."]}